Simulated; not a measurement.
{"formula": "Ba2ZnP2", "space_group": "Ibam", "property": "electric field gradients and quadrupole couplings", "method": {"name": "r²SCAN+rVV10", "program": "dft", "known_error": "In our tests on 74 crystals, 83 quadrupole couplings of various elements lay typically 10% from the measured ones, and within 25% four times in five, though small ones can be far off."}, "notes": ["The gradients are for atoms at rest. Vzz is the tensor's principal value of largest size. A coupling is the size of eQVzz/h, for the isotope's tabulated quadrupole moment Q (Stone, IAEA, INDC(NDS)-0833, 2021)."], "caution": "The crystal's structure or ground state is in some doubt; see the notes after the results.", "values": {"sites": {"Ba": {"Vzz_1e21_V_per_m2": -5.4, "asymmetry": 0.69, "isotope": "137Ba", "quadrupole_coupling_size_MHz": 30.8, "highest_NQR_line_MHz": 16.6}, "Zn": {"Vzz_1e21_V_per_m2": -0.034, "asymmetry": 0.49, "Vzz_axis": "along c", "isotope": "67Zn", "quadrupole_coupling_size_MHz": 0.1, "highest_NQR_line_MHz": 0.029}, "P": {"Vzz_1e21_V_per_m2": -3.34, "asymmetry": 0.23}}}, "structure": {"cell": {"a": 6.747, "b": 13.142, "c": 6.366}, "sites": [["Ba", "8j", 0.1922, 0.36, 0], ["Zn", "4a", 0, 0, 0.25], ["P", "8j", 0.1978, 0.1052, 0]], "relaxed_in": "r²SCAN+rVV10", "starting_structure": "a calculated one, made by putting other elements into a structure from the Materials Project or the Crystallography Open Database and relaxing it with the learned potential PET-OMat"}, "ground_state": {"method": "r²SCAN+rVV10", "program": "dft", "energy_above_hull_meV_per_atom": 0, "magnetic_order": "none"}, "notes_on_the_results": {"notes": ["The remaining notes are on the crystal's structure and ground state.", "At its size, the gap in r²SCAN+rVV10 is typically 20 to 40% too narrow, by our tests, and can be under half the real one."]}, "run_times": {"this_property": ["r²SCAN+rVV10 single point with electric field gradients (10 atoms, 128 k-points): 18 s on 4 vCPUs (AMD EPYC)."]}}